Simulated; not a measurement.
{"formula": "AlTiTaO6", "space_group": "P4_2nm", "property": "phonon spectrum", "method": {"name": "harmonic phonons by finite displacements in r²SCAN", "program": "Our DFT code for the forces and phonopy 4.13 for the interpolation, with our own scripts for the force constants and sums", "known_error": "In our tests of r²SCAN, 11 of 136 crystals with a measured structure had an imaginary mode, and in 7 crystals whose lowest mode was at 20i to 73i cm⁻¹, VASP's lay within 9 cm⁻¹ of it."}, "notes": ["The force constants are from frozen waves at 6 distinct wavevectors, on a superlattice that is at least 9 Å across.", "The LO–TO splitting is from Born charges and ε∞ found by perturbation theory in our DFT code with r²SCAN.", "The zone's boundary is listed only where a wave doubles the cell.", "The dispersion's lines are in the reciprocal axes of the conventional cell, and run from Γ up to the wave that doubles the primitive cell. A point with * is interpolated, which is least sure for the lowest branches, and can make a real mode imaginary. At ζ = 0 the longitudinal modes have their shift for that direction. On a superlattice under 10 Å across, a low mode with * can be off by half or more, as one was in our test of HfVGe.", "A negative frequency is an imaginary one.", "The values leave out spin–orbit coupling.", "The remaining notes are on the crystal's structure and ground state.", "The gap in r²SCAN is typically 20 to 30% too narrow, by our tests."], "caution": "Some of these results are doubtful; see the notes after them.", "values": {"has_imaginary_modes": true, "most_imaginary_frequency_cm-1": -35, "most_imaginary_at": "M", "highest_frequency_cm-1": 862, "optical_frequencies_at_gamma_cm-1": [-28, -28, 150, 158, 180, 180, 199, 199, 231, 241, 264, 265, 265, 302, 302, 311, 331, 331, 351, 359, 359, 385, 385, 392, 402, 402, 410, 417, 438, 438, 461, 474, 477, 482, 482, 516, 516, 519, 548, 548, 558, 570, 610, 610, 658, 664, 706, 729, 744, 824, 862], "frequencies_at_zone_boundary_cm-1": {"M": [-35, -35, 83, 83, 115, 115, 172, 172, 190, 190, 270, 270, 288, 288, 310, 310, 316, 316, 330, 330, 332, 332, 342, 342, 351, 351, 374, 374, 395, 395, 408, 408, 460, 460, 469, 469, 484, 484, 504, 504, 509, 509, 528, 528, 595, 595, 622, 622, 714, 714, 788, 788, 834, 834], "A": [10, 10, 82, 82, 161, 162, 162, 163, 225, 225, 259, 259, 276, 276, 290, 290, 292, 293, 307, 309, 317, 320, 340, 344, 358, 358, 392, 403, 403, 419, 442, 442, 467, 470, 470, 476, 477, 480, 487, 487, 506, 518, 518, 534, 585, 585, 625, 625, 707, 719, 787, 793, 825, 839], "Z": [11, 11, 65, 65, 141, 141, 148, 148, 181, 181, 221, 221, 270, 270, 277, 277, 282, 282, 330, 330, 338, 338, 354, 354, 388, 388, 426, 426, 440, 440, 446, 446, 453, 453, 468, 468, 499, 499, 516, 516, 545, 545, 566, 566, 610, 610, 662, 662, 700, 700, 769, 769, 852, 852], "X": [57, 57, 119, 119, 143, 143, 193, 193, 212, 212, 224, 224, 270, 270, 285, 285, 288, 288, 307, 307, 352, 352, 362, 362, 380, 380, 394, 394, 407, 407, 428, 428, 444, 444, 485, 485, 491, 491, 529, 529, 544, 544, 596, 596, 609, 609, 654, 654, 702, 702, 770, 770, 843, 843], "R": [75, 75, 110, 110, 148, 148, 191, 191, 209, 209, 245, 245, 255, 255, 273, 273, 284, 284, 330, 330, 340, 340, 353, 353, 367, 367, 398, 398, 418, 418, 432, 432, 439, 439, 485, 485, 519, 519, 522, 522, 546, 546, 586, 586, 615, 615, 650, 650, 697, 697, 778, 778, 837, 837]}, "dispersion_cm-1": {"(ζ, 0, 0)": {"ζ = 0": [-28, -28, 0, 0, 0, 150, 158, 180, 185, 199, 231, 239, 241, 264, 265, 300, 302, 311, 328, 331, 345, 351, 359, 385, 385, 392, 402, 402, 410, 417, 432, 438, 456, 461, 474, 477, 482, 482, 516, 519, 531, 548, 558, 570, 609, 610, 658, 664, 706, 729, 744, 818, 824, 862], "ζ = 1/4*": [35, 52, 78, 98, 116, 134, 177, 189, 192, 204, 211, 241, 254, 267, 270, 290, 302, 314, 322, 323, 339, 353, 367, 371, 376, 380, 391, 394, 416, 430, 434, 436, 450, 459, 463, 483, 484, 488, 510, 528, 542, 545, 567, 578, 611, 626, 652, 660, 700, 722, 740, 803, 834, 855], "ζ = 1/2": [57, 57, 119, 119, 143, 143, 193, 193, 212, 212, 224, 224, 270, 270, 285, 285, 288, 288, 307, 307, 352, 352, 362, 362, 380, 380, 394, 394, 407, 407, 428, 428, 444, 444, 485, 485, 491, 491, 529, 529, 544, 544, 596, 596, 609, 609, 654, 654, 702, 702, 770, 770, 843, 843]}, "(ζ, ζ, 0)": {"ζ = 0": [-28, -28, 0, 0, 0, 150, 158, 180, 185, 199, 231, 239, 241, 264, 265, 300, 302, 311, 328, 331, 345, 351, 359, 385, 385, 392, 402, 402, 410, 417, 432, 438, 456, 461, 474, 477, 482, 482, 516, 519, 531, 548, 558, 570, 609, 610, 658, 664, 706, 729, 744, 818, 824, 862], "ζ = 1/4*": [26, 52, 80, 99, 119, 144, 175, 201, 202, 209, 226, 248, 253, 266, 273, 294, 298, 314, 325, 328, 338, 343, 351, 357, 378, 379, 394, 396, 409, 414, 420, 425, 444, 459, 464, 484, 490, 498, 500, 520, 530, 547, 566, 577, 605, 615, 617, 649, 695, 726, 758, 802, 842, 851], "ζ = 1/2": [-35, -35, 83, 83, 115, 115, 172, 172, 190, 190, 270, 270, 288, 288, 310, 310, 316, 316, 330, 330, 332, 332, 342, 342, 351, 351, 374, 374, 395, 395, 408, 408, 460, 460, 469, 469, 484, 484, 504, 504, 509, 509, 528, 528, 595, 595, 622, 622, 714, 714, 788, 788, 834, 834]}, "(0, 0, ζ)": {"ζ = 0": [-28, -28, 0, 0, 0, 150, 158, 180, 180, 199, 199, 231, 264, 265, 265, 302, 302, 311, 331, 331, 332, 359, 359, 385, 385, 392, 402, 402, 410, 417, 438, 438, 458, 461, 474, 482, 482, 516, 516, 518, 548, 548, 558, 570, 610, 610, 658, 664, 691, 729, 744, 783, 839, 862], "ζ = 1/4*": [-19, -19, 42, 42, 83, 160, 160, 160, 164, 208, 211, 211, 268, 268, 289, 289, 290, 291, 313, 337, 337, 355, 355, 367, 387, 387, 414, 414, 428, 433, 438, 438, 457, 459, 476, 476, 482, 513, 516, 516, 546, 546, 561, 569, 610, 610, 660, 664, 693, 716, 756, 779, 843, 859], "ζ = 1/2": [11, 11, 65, 65, 141, 141, 148, 148, 181, 181, 221, 221, 270, 270, 277, 277, 282, 282, 330, 330, 338, 338, 354, 354, 388, 388, 426, 426, 440, 440, 446, 446, 453, 453, 468, 468, 499, 499, 516, 516, 545, 545, 566, 566, 610, 610, 662, 662, 700, 700, 769, 769, 852, 852]}}, "density_of_states": {"bin_width_cm-1": 50, "percent_of_modes": [2, 4, 5, 4, 7, 9, 11, 9, 10, 9, 8, 5, 5, 3, 3, 3, 3, 1], "percent_imaginary": 0.2}, "mean_frequency_cm-1": null, "zero_point_energy_meV_per_atom": null, "vibrational_entropy_J_per_K_mol_atoms": null, "isochoric_heat_capacity_J_per_K_mol_atoms": null}, "structure": {"cell": {"a": 4.575, "c": 8.867}, "sites": [["Al", "2a", 0, 0, 0], ["Ti", "2a", 0, 0, 0.3311], ["Ta", "2a", 0, 0, 0.6661], ["O", "4c", 0.1918, 0.1918, 0.1624], ["O", "4c", 0.1955, 0.1955, 0.8379], ["O", "4c", 0.2008, 0.2008, 0.4988]], "relaxed_in": "r²SCAN", "starting_structure": "a calculated one from the Materials Project"}, "ground_state": {"method": "r²SCAN", "program": "our DFT code", "energy_above_hull_meV_per_atom": 25, "magnetic_order": "none"}, "notes_on_the_results": {"notes": ["There are imaginary modes at 2 of the 6 wavevectors that were calculated. The lowest calculated mode is 35i cm⁻¹ at M. It has 72% of its kinetic energy on Ta and 27% on Ti, and moves the atoms mostly perpendicular to c. Ti moves furthest. So the crystal would distort at 0 K, unless zero-point motion prevents it. Heat can make such a structure stable, which harmonic phonons can't show.", "The optical frequencies at Γ are without the shift of the longitudinal modes, which takes none above the highest.", "The sums over the modes don't count as values, since they need every mode to be real. With every imaginary mode, which is 0.2% of all, taken as a real one of the same size, the sums over the zone give a mean frequency of 408 cm⁻¹, a zero-point energy of 75.8 meV per atom, and at 298 K an entropy of 16.3 and a heat capacity of 17.9 J/(K·mol of atoms). The lowest gap in the spectrum runs from 664 to 691 cm⁻¹."]}, "run_times": {"this_property": ["Our DFT code, r²SCAN single point (18 atoms, 128 k-points): 21 s on 4 vCPUs (AMD EPYC).", "Our DFT code, r²SCAN single point, 73 runs: from 10 s (18 atoms, 128 k-points) to 34 s (36 atoms, 64 k-points) on 16 vCPUs, summing to 23 min.", "Our DFT code, r²SCAN DFPT permittivity and Born charges with their ground state (18 atoms, 72 k-points, further k-points of its own for the field's response): 12 s on 16 vCPUs (AMD EPYC).", "phonopy, phonon spectrum and thermal properties from given force constants (18 atoms): 3 s on 4 vCPUs (AMD EPYC).", "phonopy, phonon density of states from given force constants (18 atoms): 2 s on 4 vCPUs (AMD EPYC).", "phonopy, phonon dispersion from given force constants (18 atoms): 2 s on 4 vCPUs (AMD EPYC).", "Together these used 6.2 vCPU-hours."]}}